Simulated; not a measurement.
{"formula": "ZnTe", "space_group": "Cmcm", "property": "electric field gradients and quadrupole couplings", "method": {"name": "r²SCAN+rVV10", "program": "dft", "known_error": "In our tests on 74 crystals, 83 quadrupole couplings of various elements lay typically 10% from the measured ones, and within 25% four times in five, though small ones can be far off."}, "notes": ["The gradients are for atoms at rest. Vzz is the tensor's principal value of largest size. A coupling is the size of eQVzz/h, for the isotope's tabulated quadrupole moment Q (Stone, IAEA, INDC(NDS)-0833, 2021).", "Spin–orbit coupling is left out, which can move the gradients at and beside Te. In our tests it moved some heavy elements' by next to nothing, and Bi's in Bi₂Se₃ by over half."], "caution": "Some of these results are doubtful; see the notes after them.", "structure": {"cell": {"a": 5.451, "b": 6.572, "c": 5.425}, "sites": [["Zn", "4c", 0, 0.1385, 0.25], ["Te", "4c", 0, 0.7305, 0.25]], "relaxed_in": "r²SCAN+rVV10", "starting_structure": "a calculated one from the Materials Project"}, "values": {"sites": {"Zn": {"Vzz_1e21_V_per_m2": 0.78, "asymmetry": 0.94, "Vzz_axis": "along c", "isotope": "67Zn", "quadrupole_coupling_size_MHz": 2.31, "highest_NQR_line_MHz": 0.616}, "Te": {"Vzz_1e21_V_per_m2": 2.63, "asymmetry": 0.78}}}, "ground_state": {"method": "r²SCAN+rVV10", "program": "dft", "energy_above_hull_meV_per_atom": 271, "magnetic_order": "none"}, "notes_on_the_results": {"notes": ["At Te, a coarser mesh of k-points may change the gradient by up to a quarter, or by 0.04 × 10²¹ V/m² where it is small.", "Where the asymmetry is near 1, Vzz's sign and axis say little.", "The remaining notes are on the crystal's structure and ground state.", "Started from a learned potential's guess instead, DFT relaxes the crystal into another form, with space group P6_3/mmc and 29.08 Å³ per atom, which is 43 meV per atom lower.", "The crystal lies 271 meV per atom above another structure of this formula, a measured one (COD 1540181) in space group F-43m."]}, "run_times": {"this_property": ["r²SCAN+rVV10 single point with electric field gradients, 2 runs (4 atoms): 9 s (4,050 k-points) and 18 s (10,816 k-points) on 16 vCPUs (AMD EPYC)."]}}